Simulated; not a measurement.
{"formula": "Pt", "space_group": "Fm-3m", "property": "lattice thermal conductivity", "of": {"temperature_K": 300}, "method": {"name": "the phonons' Boltzmann equation with three-phonon, four-phonon and isotope scattering but none by electrons, and wave-like tunnelling between branches, on forces from r²SCAN", "program": "The DFT code, phono3py 4.13 and FourPhonon 1.3, with our own scripts for the force constants", "known_error": "In our test on six metals, against the lattice's part in published calculations that have the electrons' scattering, three came within 15% and three were about 2 to 4 times too high, and four carbides and nitrides that we checked for their high values were 4 to 9 times too high."}, "notes": ["The conductivity is a mean over directions, for the perfect lattice as it is at 0 K, whether or not that survives to this temperature.", "The force constants were fitted to the forces in 66 randomly displaced supercells.", "In r²SCAN the crystal has no gap, or one of under 0.1 eV. Heat that electrons carry, which is most of a good metal's, is left out, and so is their scattering of phonons. In our test, InAs, InSb and black phosphorus, whose calculated gaps are under 0.1 eV, came within 13% of their measured conductivities. Cu, TiC and θ-TaN came within 15% of the lattice's part in published calculations that have that scattering, but W was 4 times as high. Al was about 2 to 3.5 times as high as published even without it.", "The strongest bonds set the cubic forces' share, which says little of a loosely held atom.", "The carriers' medians are weighted by the heat that each mode carries, and that of the free path needn't be the product of the other two. These medians follow whichever modes still carry the heat, so more scattering can raise them.", "Branches are counted from the lowest at each wavevector.", "The phonons' mesh has 29,791 wavevectors, and a listed mode's share of the heat is that of all its equivalent wavevectors together. The modes nearest Γ also stand for the longer waves that the mesh misses, so their shares, and those of the lowest frequencies, depend on the mesh.", "The grains' walls are taken to scatter every phonon.", "The heat capacity and the diffusivity too are the vibrations' alone.", "The supercells' electrons are smeared by 0.2 eV, which weakens any anomaly that comes from the Fermi surface.", "Wavevectors q are in the reciprocal axes of the conventional cell.", "The values leave out spin–orbit coupling."], "caution": "The crystal's structure or ground state is in some doubt; see the notes after the results.", "values": {"conductivity_W_per_m_K": 9.5, "isotopically_pure_conductivity_W_per_m_K": 9.5, "conductivity_in_100_nm_grains_W_per_m_K": 7.6, "lattice_thermal_diffusivity_mm2_per_s": 3.6, "isochoric_heat_capacity_MJ_per_m3_K": 2.63, "heat_carriers": {"median_free_path_nm": 8.2, "median_speed_km_per_s": 1.9, "median_lifetime_ps": 3.6, "percent_of_heat_capacity_that_carries_half_the_heat": 14}, "frequency_below_which_heat_is_carried_cm-1": {"50%": 89, "90%": 138}, "percent_of_heat_by_frequency_cm-1": {"0 to 20": 3, "20 to 40": 13, "40 to 60": 12, "60 to 80": 14, "80 to 100": 18, "100 to 120": 18, "120 to 140": 12, "140 to 160": 5, "over 160": 4}, "percent_of_heat_by_branch": {"1": 25, "2": 33, "3": 42}, "modes_that_carry_the_most_heat": [{"branch": 3, "at": "q = (2/31, 0, 0)", "equivalent_wavevectors": 6, "frequency_cm-1": 21, "speed_km_per_s": 3.9, "lifetime_ps": 340, "percent_of_heat": 5.0}, {"branch": 3, "at": "q = (3/31, 1/31, 1/31)", "equivalent_wavevectors": 24, "frequency_cm-1": 36, "speed_km_per_s": 3.9, "lifetime_ps": 60, "percent_of_heat": 2.7}, {"branch": 3, "at": "q = (1/31, 1/31, 1/31)", "equivalent_wavevectors": 8, "frequency_cm-1": 19, "speed_km_per_s": 4.1, "lifetime_ps": 73, "percent_of_heat": 1.7}, {"branch": 3, "at": "q = (2/31, 2/31, 0)", "equivalent_wavevectors": 12, "frequency_cm-1": 31, "speed_km_per_s": 4.0, "lifetime_ps": 54, "percent_of_heat": 1.4}, {"branch": 3, "at": "q = (4/31, 2/31, 0)", "equivalent_wavevectors": 24, "frequency_cm-1": 48, "speed_km_per_s": 3.8, "lifetime_ps": 34, "percent_of_heat": 1.3}, {"branch": 3, "at": "q = (3/31, 3/31, 1/31)", "equivalent_wavevectors": 24, "frequency_cm-1": 48, "speed_km_per_s": 3.8, "lifetime_ps": 30, "percent_of_heat": 1.2}, {"branch": 3, "at": "q = (5/31, 1/31, 1/31)", "equivalent_wavevectors": 24, "frequency_cm-1": 55, "speed_km_per_s": 3.6, "lifetime_ps": 29, "percent_of_heat": 1.0}, {"branch": 3, "at": "q = (4/31, 0, 0)", "equivalent_wavevectors": 6, "frequency_cm-1": 42, "speed_km_per_s": 3.7, "lifetime_ps": 95, "percent_of_heat": 0.9}], "heat_capacity_weighted_anharmonic_linewidth_percent_of_frequency": 2.0, "cubic_forces_at_classical_thermal_displacements_percent_of_harmonic": 16, "four_phonon_percent_of_heat_carrying_phonons_scattering": 9, "tunnelling_percent_of_conductivity": 0}, "measured": ["Measured: thermal conductivity 72 W/(m K) (293 K).", "Measured: thermal conductivity 0.71 W/(cm K), or 71 W/(m K) (fcc (A1), 273 K).", "Measured: thermal conductivity 69 W/(m K) (fcc, 273 K)."], "structure": {"cell": {"a": 3.94}, "sites": [["Pt", "4a", 0, 0, 0]], "relaxed_in": "r²SCAN", "starting_structure": "a measured one from the Crystallography Open Database"}, "ground_state": {"method": "r²SCAN", "program": "dft", "energy_above_hull_meV_per_atom": 0, "magnetic_order": "none"}, "notes_on_the_results": {"notes": ["The conductivity would be 13% higher without four-phonon scattering, and 18% lower in the relaxation-time approximation.", "Our own correction for the longest sound waves, which phono3py's mesh samples poorly, gives 4% of the conductivity.", "A separate calculation of its harmonic spectrum, by frozen waves, found no imaginary mode at its own wavevectors.", "The remaining notes are on the crystal's structure and ground state.", "Learned potentials relaxed some other structures of this formula and put them higher, and DFT didn't calculate them, so one may still be lower."]}, "run_times": {"this_property": ["Drawing of randomly displaced supercells: 1 s on 4 vCPUs (Intel Xeon).", "r²SCAN single point, 68 runs: from 11 s (17 atoms, 75 k-points) to 90 s (29 atoms, 84 k-points) on 16 vCPUs, summing to 35 min.", "r²SCAN single point, 2 runs (16 atoms, 75 k-points): 46 to 51 s each on 4 vCPUs (AMD EPYC).", "phono3py and FourPhonon, phonon Boltzmann transport with three-phonon scattering and randomly sampled four-phonon processes, after a fit of force constants to given forces (1 atom, 29,791 three-phonon q-points): 5.4 min on 16 vCPUs (AMD EPYC).", "Together these used 11 vCPU-hours."]}}